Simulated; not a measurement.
{"formula": "Y5Rh2O12", "space_group": "C2/m", "property": "Bader charges", "method": {"name": "r²SCAN, with Bader's analysis of the density", "program": "our DFT code", "known_error": "In our tests on over 100 crystals, our DFT code's and VASP's mean charges of an element differed by 0.01 e in the median, and by about 0.3 e at most, in perchlorates, where our DFT code's match a calculation with all the electrons."}, "notes": ["Sites are numbered by element in the order of the structure's list, and are given only where an element's atoms differ by 0.05 e or more.", "A Bader charge is not an oxidation state: in a salt it's usually smaller, and in an alloy it also counts how the atoms share the space.", "Our own script averages the atoms' charges, and gives any maximum of the density on a bond between two like atoms of a non-metal or metalloid to those atoms.", "Electrons between the atoms, as in an electride, count as an atom's unless the density has a maximum there.", "The remaining notes are on the crystal's structure and ground state.", "Without a U, r²SCAN can turn an insulating oxide or halide with moments into a metal.", "r²SCAN can give a metal moments that are too large, or that the real one lacks, and can choose the wrong order."], "caution": "The crystal's structure or ground state is in some doubt; see the notes after the results.", "structure": {"cell": {"a": 12.276, "b": 5.868, "c": 7.223, "beta": 107.23}, "sites": [["Y", "2a", 0, 0, 0], ["Y", "4i", 0.3027, 0, 0.1399], ["Y", "4i", 0.309, 0, 0.6703], ["Rh", "4h", 0, 0.2463, 0.5], ["O", "4i", 0.0002, 0, 0.681], ["O", "4i", 0.4997, 0, 0.312], ["O", "8j", 0.1524, 0.2492, 0.0741], ["O", "8j", 0.1648, 0.2638, 0.5832]], "relaxed_in": "r²SCAN", "starting_structure": "a calculated one from the Alexandria database"}, "values": {"mean_charges_e": {"Y": 2.25, "Rh": 1.72, "O": -1.22}, "charges_of_unlike_sites_e": {"Y1": 2.29, "Y2": 2.23, "Y3": 2.26, "O1": -0.98, "O2": -1.1, "O3": -1.45, "O4": -1.18}, "mean_basin_volumes_Å3": {"Y": 12.5, "Rh": 10.3, "O": 13.8}}, "ground_state": {"method": "r²SCAN", "program": "our DFT code", "energy_above_hull_meV_per_atom": 0, "magnetic_order": "ferromagnetic", "kind_of_order_is_decided_in_this_method": false}, "notes_on_the_results": {"notes": ["The remaining notes are on the crystal's structure and ground state.", "The magnetic order is undecided, since the lowest states are too close to rank with confidence.", "The ground state leaves out spin–orbit coupling, which is strong on Rh, and can change or remove the moments, and with them the order and any gap."]}, "run_times": {"this_property": ["Our DFT code, r²SCAN single point with Bader charges (19 atoms, 400 k-points, spin-polarised): 86 s on 16 vCPUs (Intel Xeon)."]}}